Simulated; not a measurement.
{"formula": "CsBiUO6", "space_group": "Imma", "property": "effective masses", "method": {"name": "r²SCAN without spin–orbit coupling or phonons, as the bare bands' conductivity masses, averaged over each edge's carriers at 300 K", "program": "The DFT code and BoltzTraP2 26.3.1", "known_error": "We have no test on f bands, whose masses depend strongly on the functional."}, "notes": ["A carrier's mass is the harmonic mean over directions.", "The distance to the next band is the least at one k-point, among the states within 0.1 eV of the edge.", "In reality an actinide's 5f bands are much changed by spin–orbit coupling and by correlation, which are left out, so the figures for any edge that is made of them are only a rough guide.", "Coordinates of k are in the reciprocal axes of the conventional cell.", "The remaining notes are on the crystal's structure and ground state.", "Where empty 5f levels set the gap, that in r²SCAN can be far narrower than a hybrid functional's, and we haven't tested it against measurement.", "With spin–orbit coupling a gap in r²SCAN is usually too narrow, so it needn't be nearer the real one than the gap without."], "values": {"electron_mass_mₑ": 1.7, "electron_masses_by_direction_mₑ": {"along a": 1.6, "along b": 1.7, "along c": 1.8}, "electron_density_of_states_mass_mₑ": 1.7, "effective_density_of_conduction_states_at_300_K_per_cm3": 5.7e+19, "conduction_bottom_at": "zone-boundary point k = (0, 0, 1)", "distance_to_the_next_conduction_band_eV": 0.66, "hole_mass_mₑ": 1.5, "hole_masses_by_direction_mₑ": {"along b": 1.1, "along a": 1.7, "along c": 2.3}, "hole_density_of_states_mass_mₑ": 1.5, "effective_density_of_valence_states_at_300_K_per_cm3": 4.7e+19, "valence_top_at": "zone-boundary point k = (0, 0, 1)", "distance_to_the_next_valence_band_eV": 0.09}, "structure": {"cell": {"a": 7.607, "b": 7.987, "c": 11.097}, "sites": [["Cs", "4e", 0, 0.25, 0.615], ["Bi", "4c", 0.25, 0.25, 0.25], ["U", "4a", 0, 0, 0], ["O", "4e", 0, 0.25, 0.3267], ["O", "4e", 0, 0.25, 0.9398], ["O", "16j", 0.1894, 0.0612, 0.1235]], "relaxed_in": "r²SCAN", "starting_structure": "a calculated one from the Alexandria database"}, "ground_state": {"method": "r²SCAN", "program": "dft", "energy_above_hull_meV_per_atom": 18, "magnetic_order": "none"}, "run_times": {"this_property": ["r²SCAN single point with band energies, 5 runs (18 atoms, 3×3×3 k-mesh): from 10 s (bands at 38 k-points) to 38 s (bands at 320 k-points) on 16 vCPUs (Intel Xeon), summing to 1.9 min.", "BoltzTraP2, band interpolation and Boltzmann transport (18 atoms, 5 bands, 455 irreducible k-points): 4 s on 4 vCPUs (AMD EPYC).", "Together these used 30 vCPU-minutes."]}}